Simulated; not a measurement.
{"formula": "Am2Pd2Zn", "space_group": "Immm", "property": "optical response and colour of a metal", "method": {"name": "r²SCAN", "program": "dft", "known_error": "In our tests on 21 metals, its reflectance near 633 nm missed the measured one by 4 percentage points in the median, but by 19 to 28 in copper, TiN and AuAl₂, and in an earlier test by 38 in VN."}, "notes": ["The spectrum is that of independent particles, without local fields or spin–orbit coupling. The free electrons' damping isn't calculated, but taken as 0.1 eV. The transitions between bands are smeared by 0.1 eV, and their lifetimes, which would smooth peaks and dips, are left out.", "A reflectance is a flat surface's at normal incidence, and the colour is that of its mirror reflection in daylight. They and ε are means over polarisations. The film is free-standing and has that mean ε, and the sunlight is AM1.5G. The sphere is far smaller than the wavelength, and a value for a range is a mean over photon energy.", "These are the figures of the magnetic order that is given, and can change much with that order. The plasma energy and colour can be far off if the moments are false. Correlation, which makes the electrons of a narrow f band heavier, is left out, so the real plasma energies are probably lower. r²SCAN misplaces the f levels of Am, so the transitions from or to them are unreliable.", "The lowest plasmon is taken as the first energy at which ε₁ rises through zero with an ε₂ under 2, or under 5 if that zero is sharp. The strongest peak of energy loss can lie far higher. Over 8 eV ε₁ often grazes zero, so the plasmon can be many eV wide, and another zero could have counted. Its energy hasn't been tested against measurement.", "The remaining notes are on the crystal's structure and ground state.", "Rough estimates, from structures that learned potentials relaxed, put some other structures of this formula higher, and DFT didn't calculate them.", "Nearly all the compounds of Am from which the hull is built are copies of like elements' compounds, so a missing competing phase is likelier than usual.", "A partly filled 5f shell has several states in r²SCAN, and a calculation can end in one that is up to 0.1 eV per atom above the lowest, with another gap and another ranking of the magnetic orders. In our tests, r²SCAN's volumes for metals with moments on americium ran from 4 to 15% too large. In our tests against measurement, r²SCAN bound trivalent americium too weakly, by about 0.8 eV for each Am atom, and tetravalent by 0.4. So it can make americium divalent where it really isn't.", "The ground state's moments on americium are the spins alone, without the orbital moments that spin–orbit coupling brings. In trivalent americium, the usual kind, the orbital moment cancels the spin, so americium may really have no moment.", "DFT can miss strong correlation in the 5f bands of americium, so the real states at the Fermi level may be quite different.", "r²SCAN can give a metal moments that are too large, or that the real one lacks, and can choose the wrong order."], "caution": "The crystal's structure or ground state is in some doubt; see the notes after the results.", "values": {"unscreened_plasma_energy_of_free_electrons_eV": 3.98, "least_unscreened_plasma_energy_over_polarisations_eV": 3.22, "polarisation_of_plasmon_and_onset": "along a", "lowest_plasmon_eV": 9.88, "interband_onset_eV": null, "reflectance_percent": {"450 nm": 50, "550 nm": 52, "633 nm": 54, "650 nm": 55}, "permittivity_at_633_nm": {"ε1": -3.4, "ε2": 16}, "interband_ε2": {"0.5 eV": 48, "0.75 eV": 39, "1 eV": 37, "1.25 eV": 26, "1.5 eV": 19, "2 eV": 15, "3 eV": 8.8, "5 eV": 6.6}, "plasmonic_quality_−ε1/ε2_at_633_nm": 0.21, "colour_CIELAB": {"L*": 77, "a*": 2, "b*": 2, "C*": 3}, "sunlight_absorbed_by_an_opaque_piece_percent": 42, "daylight_through_a_10_nm_film_percent": 31, "width_of_hyperbolic_range_eV": 0.0, "absorption_of_a_small_sphere_in_water_um2_per_um3": {"400 to 700 nm": 22, "700 to 1350 nm": 6.1}, "mean_interband_ε2_from_800_to_2500_nm": 33}, "structure": {"cell": {"a": 4.322, "b": 5.648, "c": 8.966}, "sites": [["Am", "4i", 0, 0, 0.3008], ["Pd", "4g", 0, 0.2561, 0], ["Zn", "2b", 0, 0.5, 0.5]], "relaxed_in": "r²SCAN", "starting_structure": "a guess, made by putting other elements into another crystal's structure, with its cell estimated from like compounds, by learned potentials and a fit to DFT's volumes"}, "ground_state": {"method": "r²SCAN", "program": "dft", "energy_above_hull_meV_per_atom": 0, "magnetic_order": "ferromagnetic"}, "notes_on_the_results": {"notes": ["The free electrons' plasma energy is 3.98 eV (4.7 along a, 3.9 along b and 3.2 along c). The plasmon is given for light polarised along a, where the crystal conducts best. That polarisation's ε₁ first rises through zero at 3.89 eV, but with an ε₂ of 6.2 that is too damped to count as a plasmon. The lowest zero that is sharp, or has little loss, is the plasmon at 9.88 eV.", "For light polarised along a, the ε₂ of the transitions between bands is already over 1 at 0.3 eV, the lowest energy that is looked at, so no onset is given. A clear window, in which it stays under 1 just above the plasmon, is looked for only where the plasmon lies under 5 eV.", "At 633 nm, by axis, ε is −5.8 + 16i along a, −4.8 + 18i along b and 0.36 + 14i along c. Depending on the polarisation, it reflects 58% along a, 58% along b and 48% along c, a contrast of 11 points by the unrounded values.", "The absorption of a small sphere of it in water has no strong, clear peak between 0.5 and 5 eV, but rises to 76 μm² per μm³ by 5 eV. The sphere's plasmon needs ε₁ near −3.5 and a small ε₂.", "From 3.03 eV to 4.77 eV, ε₁ is negative for one polarisation and positive for another, and that is the widest of several such stretches. But to count as hyperbolic it has to be larger in size than ε₂ in both, and no such range is 0.05 eV wide. Within that stretch it comes nearest at 3.36 eV, where ε is −2.2 + 7.3i along a, −2.3 + 8.4i along b and 2.2 + 7.4i along c.", "The remaining notes are on the crystal's structure and ground state.", "Spin–orbit coupling takes the ground state's density of states at the Fermi level from 0.62 to 1.08 per eV per atom. So large a change may come from a sharp peak, and is then unreliable."]}, "run_times": {"this_property": ["r²SCAN single point with independent-particle optics (5 atoms, 864 k-points, 66 empty bands, k·p interpolation between the k-points, spin-polarised): 21 min on 4 vCPUs (AMD EPYC)."]}}